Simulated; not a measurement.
{"formula": "VCrC", "space_group": "Fdd2", "property": "orbital make-up of the electronic states", "method": {"name": "r²SCAN, with Löwdin's projections of the states", "program": "our DFT code", "known_error": "In our tests on 61 crystals, our DFT code and VASP agreed within 0.05 eV on a centre and 1 point on a share nine times in ten, but another choice of orbitals often changes a share by 10 to 60% of itself, and typically moves a centre by 0.1 eV, or by 0.3 for an early metal's d and 0.7 for a metal's p."}, "notes": ["Our DFT code projects the states on free atoms' orbitals, made orthogonal by Löwdin's method, and our own script averages over energy, so counts and shares are approximate.", "A shell's centre is the mean energy of the middle 80% of its filled states, over all its element's atoms, and its marks are the means around their 10% and 90% points. Its count includes its share of the bonds, so a formally empty shell has one too.", "Energies are from the Fermi level, and states are counted down to −17 eV. A shell may have gaps between its marks, so its centre is a mean and needn't be a level. Weight in a distant band can pull a mark far out, and the centre too.", "Densities of states are of both spins, and are converged to about 5%, except beside narrow peaks and in dips. Those at the Fermi level are averaged over about 0.1 eV, so beside a steep edge they take in its tail.", "The rest of the states lies in shells that aren't named, such as most elements' outer s, or in no orbital, as between the atoms. Most metals' empty p shells aren't projected on, so their neighbours' counts and shares take in part of that weight.", "The remaining notes are on the crystal's structure and ground state.", "r²SCAN puts the magnetic metals Cr, Fe and Co too low in energy beside many of their compounds, so one that has been made can seem unstable, most of all where that element is among its competing phases.", "r²SCAN can give a metal moments that are too large, or that the real one lacks, and can choose the wrong order."], "structure": {"cell": {"a": 8.854, "b": 9.872, "c": 5.708}, "sites": [["V", "16b", 0.1202, 0.0763, 0], ["Cr", "16b", 0.1205, 0.0757, 0.4949], ["C", "16b", 0.0003, 0.2468, 0.4982]], "relaxed_in": "r²SCAN", "starting_structure": "a calculated one from the Alexandria database"}, "values": {"filled_shells": {"V 3d": {"electrons_per_atom": 3.9, "centre_eV": -2.48, "lower_mark_eV": -6.3, "upper_mark_eV": -0.6}, "Cr 3d": {"electrons_per_atom": 5.0, "centre_eV": -2.64, "lower_mark_eV": -6.2, "upper_mark_eV": -0.7}, "C 2p": {"electrons_per_atom": 3.3, "centre_eV": -4.83, "lower_mark_eV": -6.3, "upper_mark_eV": -3.0}}, "states_at_the_fermi_level_per_eV_per_atom": 0.58, "mean_states_per_eV_per_atom_in_ranges_from_the_fermi_level": {"−1.5 to 0 eV": 0.67, "−0.3 to 0 eV": 0.51, "0 to 0.3 eV": 0.65, "0 to 1.5 eV": 0.94}, "shares_at_the_fermi_level_percent": {"Cr 3d": 50, "V 3d": 43, "C 2p": 4, "the rest": 4}, "states_at_the_fermi_level_per_eV_per_atom_of_its_element": {"V 3d": 0.74, "Cr 3d": 0.87, "C 2p": 0.066}}, "ground_state": {"method": "r²SCAN", "program": "our DFT code", "energy_above_hull_meV_per_atom": 132, "magnetic_order": "antiferromagnetic"}, "notes_on_the_results": {"notes": ["Within 1.5 eV of the Fermi level the density of states, per eV and atom and averaged over about 0.1 eV, is highest (1.17) at +1.05 eV. Within 1.5 eV of the Fermi level it is lowest (0.35) at −0.40 eV."]}, "run_times": {"this_property": ["Our DFT code, r²SCAN single point with density of states (12 atoms, 8×8×8 k-mesh, 15×15×15 k-mesh for the density of states, spin-polarised): 3.6 min on 16 vCPUs (AMD EPYC)."]}}